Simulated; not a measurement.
{"formula": "WMo2", "space_group": "C2/m", "property": "orbital make-up of the electronic states", "method": {"name": "r²SCAN, with Löwdin's projections of the states", "program": "our DFT code", "known_error": "In our tests on 61 crystals, our DFT code and VASP agreed within 0.05 eV on a centre and 1 point on a share nine times in ten, but another choice of orbitals often changes a share by 10 to 60% of itself, and typically moves a centre by 0.1 eV, or by 0.3 for an early metal's d and 0.7 for a metal's p."}, "notes": ["Our DFT code projects the states on free atoms' orbitals, made orthogonal by Löwdin's method, and our own script averages over energy, so counts and shares are approximate.", "A shell's centre is the mean energy of the middle 80% of its filled states, over all its element's atoms, and its marks are the means around their 10% and 90% points. Its count includes its share of the bonds, so a formally empty shell has one too.", "Energies are from the Fermi level, and states are counted down to −17 eV. A shell may have gaps between its marks, so its centre is a mean and needn't be a level. Weight in a distant band can pull a mark far out, and the centre too.", "Densities of states are of both spins, and are converged to about 5%, except beside narrow peaks and in dips. Those at the Fermi level are averaged over about 0.1 eV, so beside a steep edge they take in its tail.", "The rest of the states lies in shells that aren't named, such as most elements' outer s, or in no orbital, as between the atoms. Most metals' empty p shells aren't projected on, so their neighbours' counts and shares take in part of that weight.", "These states are calculated without spin–orbit coupling, which would split W 5d."], "values": {"filled_shells": {"W 5d": {"electrons_per_atom": 4.8, "centre_eV": -3.15, "lower_mark_eV": -5.1, "upper_mark_eV": -1.2}, "Mo 4d": {"electrons_per_atom": 5.2, "centre_eV": -3.04, "lower_mark_eV": -5.0, "upper_mark_eV": -1.2}}, "states_at_the_fermi_level_per_eV_per_atom": 0.48, "mean_states_per_eV_per_atom_in_ranges_from_the_fermi_level": {"−1.5 to 0 eV": 0.52, "−0.3 to 0 eV": 0.45, "0 to 0.3 eV": 0.57, "0 to 1.5 eV": 0.85}, "shares_at_the_fermi_level_percent": {"Mo 4d": 62, "W 5d": 25, "the rest": 13}, "states_at_the_fermi_level_per_eV_per_atom_of_its_element": {"W 5d": 0.37, "Mo 4d": 0.45}}, "structure": {"cell": {"a": 9.983, "b": 3.156, "c": 6.314, "beta": 108.43}, "sites": [["W", "4i", 0.1663, 0, 0.0835], ["Mo", "4i", 0.167, 0, 0.5833], ["Mo", "4i", 0.4994, 0, 0.2501]], "relaxed_in": "r²SCAN", "starting_structure": "a calculated one from the Alexandria database"}, "ground_state": {"method": "r²SCAN", "program": "our DFT code", "energy_above_hull_meV_per_atom": 9, "magnetic_order": "none"}, "notes_on_the_results": {"notes": ["Within 1.5 eV of the Fermi level the density of states, per eV and atom and averaged over about 0.1 eV, is highest (1.19) at the upper end of that range. Within 1.5 eV of the Fermi level it is lowest (0.41) at −0.60 eV."]}, "run_times": {"this_property": ["Our DFT code, r²SCAN single point with density of states (6 atoms, 864 k-points, 5,324-point k-mesh for the density of states): 61 s on 16 vCPUs (Intel Xeon)."]}}